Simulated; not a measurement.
{"property": "migration barrier of a dopant or an impurity", "host": "In2O3", "host_structure": "bixbyite", "guest": "Ag", "defect": "interstitial Ag", "charge": 1, "unpaired_electrons": 0, "choice_of_charge": "A rough first look in r²SCAN tried the charges +2, +1 and 0, and set aside 0, for which it had no lowest form that held its carriers. This one was taken as the lowest of the rest over part of the gap. It needn't be the stable one at a given Fermi level.", "definition": "The highest point of the lowest path that was found on which the guest can travel without end in at least one direction, counted from the defect's lowest form (a form is a relaxed local minimum), at a fixed charge and spin. As for diffusion in equilibrium, the path needn't pass through that form, though a guest that starts there has to get out of it first. The guest may take a host atom's site while that atom stays beside it (within 3.3 Å for the lowest form, unless the path has a lower one, and about 4.7 Å on the way, or 0.3 Å more in the larger cell). It leaves out the energy to form the defect, and any trapping at others.", "method": "Plane-wave PAW DFT in our DFT code, on the host's r²SCAN lattice, with the supercell fixed and all atoms free. Forms were relaxed from many starts and joined by climbing-image elastic bands, in r²SCAN at 420 eV, in 80 sites with one mean-value k-point. The search then went on from its low forms and hops in 320 sites with one mean-value k-point. In all it took 68 relaxations and 19 bands in r²SCAN. r²SCAN's barrier is from single points on the deciding structures, at 520 eV with 2×2×2 k-points. HSE06's adds to each of those the change from r²SCAN to HSE06 in the 80-site cell, where both relaxed the forms and the bands. HSE06 had no search of its own. The barrier has no spin polarisation. Single points at 420 eV, with the searches' k-points, then tested the lowest form and the highest saddle against r²SCAN's triplet and, if that lay under 2.5 eV above, against a start with opposite spins. Warnings about magnetism can come from those. A charged cell has a uniform background, and no correction, which would nearly cancel in a barrier. There is no zero-point, thermal, spin–orbit or added dispersion term.", "known_errors": "Against measured barriers of interstitials, r²SCAN missed 13 in covalent semiconductors, mostly silicon, by 0.11 eV on average (at worst 0.75 too low); 5 of H, Li and He in TiO₂, SnO₂ and In₂O₃ by 0.42 eV on average (at worst 1.15 too low); and 10 loosely measured ones, most in nitrides, by 0.43 eV on average (at worst 1.15 too low). HSE06 did about as well. None was of a halogen or in HfO₂, ZrO₂ or Al₂O₃, and a measured barrier can include trapping or be along a harder direction. The search can miss a lower form or path. A second one, with other random starts and twice the effort, moved 3 of 97 barriers by over 0.1 eV. VASP, on the same structures, came within 0.02 eV of 18 r²SCAN barriers of closed-shell defects in hosts with a gap, on average, and 0.11 at worst.", "migration_barrier_eV": {"r2SCAN": 1.25, "HSE06": 1.19}, "r2SCAN_barrier_is_for_travel": "in all three dimensions", "directions": {"about": "These are r²SCAN's as relaxed, and those by extent count from form A. Directions and planes are in the conventional cell, and stand for their equivalents, which together may span more dimensions than one path does. All but the lowest had a lighter search, and so are upper bounds.", "r2SCAN_barriers_by_extent_of_travel_eV": {"in all three dimensions": 1.25}}, "path": {"about": "Structures and energies here are r²SCAN's as relaxed, before the final single points, and energies count from form A. A letter stands for all of a form's copies by symmetry, and a hop may be taken either way. Up to five of the lowest forms are listed, with those on the path. Other atoms than those named may lie well off their sites.", "forms": {"A": {"r2SCAN_energy_eV": 0.0, "is": "Ag between the sites. Nearest to the guest are 6 O at 2.39 to 2.41 Å and 4 In at 2.60 to 2.67 Å."}, "B": {"r2SCAN_energy_eV": 1.29, "is": "Ag between the sites. Nearest to the guest are 2 O at 1.94 Å."}, "C": {"r2SCAN_energy_eV": 1.49, "is": "Ag 0.8 Å from a site of In, with a displaced In atom 2.6 Å from it. Nearest to the guest are 5 O at 2.15 to 2.54 Å and 1 In at 2.63 Å."}}, "hops": [{"hop": 1, "between": ["A", "A"], "largest_moves": "Ag by 3.6 Å", "r2SCAN_energies_along_it_eV": [0.0, 0.07, 0.29, 0.57, 1.02, 1.25, 1.03, 0.58, 0.29, 0.12, 0.0], "is_the_highest": true}], "a_sequence_of_hops_that_repeats": [1], "at_the_highest_saddle": "Nearest to the guest are 2 O at 2.11 Å, 2 O at 2.32 Å, 1 In at 2.58 Å and 2 O at 2.62 Å."}, "r2SCAN_as_relaxed_by_sites_in_the_supercell_eV": {"80": 1.25, "320": 1.25, "80, for the larger cell's form and saddle": 1.25}, "structures": {"about": "The cells are the host's r²SCAN ones. The atoms are those within 4.5 Å of the guest, in Å from it, as r²SCAN relaxed them. The saddle needn't lie beside the lowest form.", "space_group": "Ia-3 (206)", "conventional_cell_ang": [[10.157, 0.0, 0.0], [0.0, 10.157, 0.0], [0.0, 0.0, 10.157]], "supercell_ang": [[-10.157, 10.157, 10.157], [10.157, -10.157, 10.157], [10.157, 10.157, -10.157]], "lowest_form": ["Ag 0.00 0.00 0.00", "O -0.50 0.00 -2.33", "O 2.33 -0.50 0.00", "O 0.00 2.34 0.50", "O 0.05 -2.40 0.03", "O -2.40 -0.03 -0.05", "O -0.03 0.05 2.41", "In 1.31 -1.57 -1.61", "In -1.57 1.61 -1.30", "In 1.61 1.31 1.57", "In -1.54 -1.54 1.54", "O 2.33 -0.01 -2.74", "O -0.01 2.75 -2.33", "O 2.74 2.33 0.01", "O -0.01 -2.83 -2.75", "O -2.83 2.75 0.01", "O 2.75 0.00 2.83", "In 0.79 1.15 -3.69", "In 3.70 0.79 -1.15", "In 1.15 3.70 -0.79", "O -2.75 -2.84 0.41", "O -0.41 -2.75 2.84", "O -2.84 -0.41 2.75", "In -1.37 -3.60 -1.16", "In -3.60 1.17 1.38", "In 1.17 -1.37 3.60", "In -1.39 -1.39 -3.71", "In 3.72 -1.39 1.40", "In -1.39 3.72 1.39", "In -3.95 -1.40 -0.83", "In 0.83 -3.95 1.40", "In -1.40 0.83 3.95", "O -2.79 -2.36 -2.34", "O 2.34 -2.79 2.37", "O -2.36 2.35 2.79"], "highest_saddle": ["Ag 0.00 0.00 0.00", "O 1.26 1.00 1.36", "O -1.26 -1.00 1.36", "O -1.23 1.52 -1.25", "O 1.23 -1.52 -1.25", "In 0.00 0.00 -2.58", "O 1.58 1.35 -1.59", "O -1.58 -1.35 -1.59", "In 2.71 0.05 -0.23", "In -2.71 -0.05 -0.23", "In 0.36 2.70 -0.25", "In -0.36 -2.70 -0.25", "In 0.00 0.00 2.89", "O 1.19 -3.67 0.78", "O -1.19 3.67 0.78", "O 3.52 -1.33 1.22", "O -3.52 1.33 1.22", "O 1.58 -1.35 3.51", "O -1.58 1.35 3.51", "In 2.58 2.24 2.41", "In -2.58 -2.24 2.41", "O 1.59 3.75 1.22", "O -1.59 -3.75 1.22", "O 1.14 -0.99 -3.99", "O -1.14 0.99 -3.99", "O 3.93 1.46 0.79", "O -3.93 -1.46 0.79", "In 2.58 -2.23 -2.78", "In -2.58 2.23 -2.78", "O 4.00 -0.99 -1.56", "O -4.00 0.99 -1.56", "O 1.21 1.44 4.02", "O -1.21 -1.44 4.02", "In 2.53 -2.87 2.35", "In -2.53 2.87 2.35"]}, "warnings_in_any_run_including_those_set_aside": {"cutoff_below_recommended": "The cutoff of 420 eV is below the recommended 500 eV.", "lost_moment": "An atom or the cell lost its initial magnetic moment.", "changed_spin": "The magnetic moment of an atom or the cell changed by 0.1 Bohr magnetons between two SCF runs.", "changed_orbitals": "An atom's p, d or f electrons moved to other orbitals or atoms between two SCF runs.", "neb_end_point": "The first end point is at least 1.321 eV higher than another geometry on the same side of the energy maximum, so the barrier from this end point is underestimated."}, "run_times": ["a first look at one charge, with several r²SCAN relaxations side by side, in our DFT code (81 atoms): 363 s on 16 vCPUs (AMD EPYC).", "a stretch of the search, which is many r²SCAN relaxations and elastic bands, in our DFT code (81 atoms): 1,783 s on 16 vCPUs (AMD EPYC).", "r²SCAN single point, in our DFT code, 2 runs (81 atoms): 18 to 21 s each on 16 vCPUs (AMD EPYC).", "a stretch of the search, which is many r²SCAN relaxations and elastic bands, in our DFT code (321 atoms): 3,687 s on 32 vCPUs (AMD EPYC).", "r²SCAN single point, at the higher cutoff and on the finer mesh, in our DFT code, 3 runs (321 atoms): 669 to 799 s each on 16 vCPUs (AMD EPYC).", "relaxations in r²SCAN and then in HSE06, in our DFT code (81 atoms): 75 s on 16 vCPUs (AMD EPYC).", "elastic bands in r²SCAN and then in HSE06, with their ends' relaxations, in our DFT code, 2 runs (81 atoms): 259 to 449 s each on 16 vCPUs (AMD EPYC).", "HSE06 single point, in our DFT code (81 atoms): 49 s on 16 vCPUs (AMD EPYC).", "r²SCAN single points that test a closed shell against spin-polarised states, in our DFT code (321 atoms): 753 s on 32 vCPUs (AMD EPYC).", "r²SCAN and HSE06 single points that test a closed shell against spin-polarised states, in our DFT code, 2 runs (81 atoms): 394 to 419 s each on 16 vCPUs (AMD EPYC)."]}